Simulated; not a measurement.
{"formula": "CrNi14Ga", "space_group": "P4/mmm", "property": "orbital make-up of the electronic states", "method": {"name": "r²SCAN, with Löwdin's projections of the states", "program": "our DFT code", "known_error": "In our tests on 61 crystals, our DFT code and VASP agreed within 0.05 eV on a centre and 1 point on a share nine times in ten, but another choice of orbitals often changes a share by 10 to 60% of itself, and typically moves a centre by 0.1 eV, or by 0.3 for an early metal's d and 0.7 for a metal's p."}, "notes": ["Our DFT code projects the states on free atoms' orbitals, made orthogonal by Löwdin's method, and our own script averages over energy, so counts and shares are approximate.", "A shell's centre is the mean energy of the middle 80% of its filled states, over all its element's atoms, and its marks are the means around their 10% and 90% points. Its count includes its share of the bonds, so a formally empty shell has one too.", "Energies are from the Fermi level, and states are counted down to −12 eV, or −17 for Cr 3d, Ga 4s and Ga 4p. A shell may have gaps between its marks, so its centre is a mean and needn't be a level. Weight in a distant band can pull a mark far out, and the centre too.", "Densities of states are of both spins, and are converged to about 5%, except beside narrow peaks and in dips. Those at the Fermi level are averaged over about 0.1 eV, so beside a steep edge they take in its tail.", "The rest of the states lies in shells that aren't named, such as most elements' outer s, or in no orbital, as between the atoms. Most metals' empty p shells aren't projected on, so their neighbours' counts and shares take in part of that weight.", "The remaining notes are on the crystal's structure and ground state.", "r²SCAN puts the magnetic metals Cr, Fe and Co too low in energy beside many of their compounds, so one that has been made can seem unstable, most of all where that element is among its competing phases.", "r²SCAN can give a metal moments that are too large, or that the real one lacks, and can choose the wrong order."], "values": {"filled_shells": {"Cr 3d": {"electrons_per_atom": 5.0, "centre_eV": -2.59, "lower_mark_eV": -4.7, "upper_mark_eV": -0.5}, "Ni 3d": {"electrons_per_atom": 8.8, "centre_eV": -2.27, "lower_mark_eV": -4.2, "upper_mark_eV": -0.7}, "Ga 4s": {"electrons_per_atom": 1.3, "centre_eV": -7.93, "lower_mark_eV": -9.8, "upper_mark_eV": -3.1}, "Ga 4p": {"electrons_per_atom": 2.7, "centre_eV": -4.48, "lower_mark_eV": -7.0, "upper_mark_eV": -1.6}}, "states_at_the_fermi_level_per_eV_per_atom": 0.94, "mean_states_per_eV_per_atom_in_ranges_from_the_fermi_level": {"−1.5 to 0 eV": 1.72, "−0.3 to 0 eV": 0.99, "0 to 0.3 eV": 1.04, "0 to 1.5 eV": 0.66}, "shares_at_the_fermi_level_percent": {"Ni 3d": 86, "Cr 3d": 6, "Ga 4p": 1, "the rest": 7}, "states_at_the_fermi_level_per_eV_per_atom_of_its_element": {"Cr 3d": 0.88, "Ni 3d": 0.92, "Ga 4s": 0.041, "Ga 4p": 0.2}}, "structure": {"cell": {"a": 4.96, "c": 7.034}, "sites": [["Cr", "1a", 0, 0, 0], ["Ni", "1b", 0, 0, 0.5], ["Ni", "1d", 0.5, 0.5, 0.5], ["Ni", "2e", 0, 0.5, 0.5], ["Ni", "2f", 0, 0.5, 0], ["Ni", "8r", 0.2493, 0.2493, 0.2551], ["Ga", "1c", 0.5, 0.5, 0]], "relaxed_in": "r²SCAN", "starting_structure": "a calculated one from the Alexandria database"}, "ground_state": {"method": "r²SCAN", "program": "our DFT code", "energy_above_hull_meV_per_atom": 23, "magnetic_order": "ferrimagnetic"}, "notes_on_the_results": {"notes": ["Within 1.5 eV of the Fermi level the density of states, per eV and atom and averaged over about 0.1 eV, is highest (2.64) at the lower end of that range. Within 1.5 eV of the Fermi level it is lowest (0.40) at +1.15 eV."]}, "run_times": {"this_property": ["Our DFT code, r²SCAN single point with density of states (16 atoms, 245 k-points, 1,690-point k-mesh for the density of states, spin-polarised): 49 s on 16 vCPUs (AMD EPYC)."]}}